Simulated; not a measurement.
{"formula": "W2Ni5Ir2", "space_group": "P-1", "property": "plasma frequency and Fermi velocity", "method": {"name": "r²SCAN", "program": "The DFT code and BoltzTraP2 26.3.1", "known_error": "In our tests on 28 metals, its plasma frequencies missed the measured ones by 13% in the median and were mostly too high, most of all in the magnets Fe and FeSn, at 1.7 and 2.6 times the measured."}, "notes": ["BoltzTraP2 interpolated the bands from 7592 irreducible k-points. The sums over the Fermi surface are at 300 K, without spin–orbit coupling. The plasma frequency is Drude's, unscreened. All electrons are taken to have one mean free path λ, which isn't calculated. Correlations that make electrons heavier are left out."], "values": {"plasma_frequency_eV": 3.03, "rms_fermi_velocity_1e5_m_per_s": 2.33, "resistivity_times_mean_free_path_1e-16_ohm_m2": 14.0, "lowest_plasma_frequency_eV": 2.78, "highest_plasma_frequency_eV": 3.26, "resistivity_times_mean_free_path_along_best_axis_1e-16_ohm_m2": 12.3, "resistivity_times_mean_free_path_along_worst_axis_1e-16_ohm_m2": 16.4}, "structure": {"cell": {"a": 4.477, "b": 4.542, "c": 5.839, "alpha": 83.27, "beta": 75.05, "gamma": 80.38}, "sites": [["W", "2i", 0.4366, 0.8812, 0.2381], ["Ni", "1a", 0, 0, 0], ["Ni", "2i", 0.1025, 0.227, 0.56], ["Ni", "2i", 0.2206, 0.4359, 0.1087], ["Ir", "2i", 0.3276, 0.6769, 0.6771]], "relaxed_in": "r²SCAN", "starting_structure": "a calculated one from the Alexandria database"}, "ground_state": {"method": "r²SCAN", "program": "dft", "energy_above_hull_meV_per_atom": 116, "magnetic_order": "none"}, "notes_on_the_results": {"notes": ["The plasma frequency is 3.26 eV at 15° from [10−1], 3.02 at 25° from [01−1] and 2.78 at 14° from [111], with a root mean square of 3.03. On their own k-mesh, these sums have 0.81 states per eV and atom at the Fermi level.", "The resistivity times λ is 12.3 × 10⁻¹⁶ Ω m² at 15° from [10−1], 14.0 at 25° from [01−1] and 16.4 at 12° from [111], with a harmonic mean of 14.0."]}, "run_times": {"this_property": ["r²SCAN single point with band energies, 15 runs (9 atoms, 432 k-points): from 13 s (bands at 320 k-points) to 24 s (bands at 1,084 k-points) on 16 vCPUs (AMD EPYC), summing to 4.8 min.", "BoltzTraP2, band interpolation and Boltzmann transport, 3 runs (9 atoms, 7 bands): from 4 s (362 irreducible k-points) to 37 s (2,706 irreducible k-points) on 4 vCPUs (AMD EPYC), summing to 48 s.", "BoltzTraP2, band interpolation and Boltzmann transport (9 atoms, 7 bands, 7,592 irreducible k-points): 1.9 min on 32 vCPUs (Intel Xeon).", "Together these used 2.4 vCPU-hours."]}}